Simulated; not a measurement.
{"formula": "Nb2RuPtSn2", "space_group": "I-42d", "property": "band gap under pressure", "method": {"name": "r²SCAN, from cells of slightly less and more volume with the shape and atoms relaxed, at 0 K", "program": "dft", "known_error": "In our tests of r²SCAN on nine mostly stiff crystals without moments, the gap's dE/d ln V was on average 1.0 eV from the measured one and its dE/dP 7 meV per GPa, though a soft crystal's error per GPa can be many times that."}, "notes": ["The slopes leave out spin–orbit coupling, which can change them.", "The remaining notes are on the crystal's structure and ground state.", "In an intermetallic compound, boride, carbide or silicide of a transition metal, the gap in r²SCAN can be too wide as well as too narrow."], "caution": "Some of these results are doubtful; see the notes after them.", "structure": {"cell": {"a": 6.215, "c": 12.394}, "sites": [["Nb", "8d", 0.241, 0.25, 0.125], ["Ru", "4a", 0, 0, 0], ["Pt", "4b", 0, 0, 0.5], ["Sn", "8d", 0.7531, 0.25, 0.125]], "relaxed_in": "r²SCAN", "starting_structure": "a calculated one from the Open Quantum Materials Database"}, "values": {"gap_slope_with_pressure_meV_per_GPa": 0.7, "gap_slope_with_log_volume_eV": -0.13, "least_direct_gap_slope_with_log_volume_eV": 0.15, "hydrostatic_bulk_modulus_GPa": 172}, "ground_state": {"method": "r²SCAN", "program": "dft", "energy_above_hull_meV_per_atom": 0, "band_gap_eV": 0.76, "band_gap_with_spin_orbit_eV": 0.73, "magnetic_order": "none"}, "notes_on_the_results": {"notes": ["With 2% less and more volume (steps of 0.02 in ln V), and the shape and atoms relaxed, the pressure changes by +3.61 and −3.29 GPa, which is a bulk modulus of 172 GPa. Each 1% of volume changes a by 0.33% and c by 0.33%.", "The r²SCAN gap changes by +2 meV when squeezed and by −3 meV when stretched, so dE/d ln V is −0.13 eV and dE/dP is 0.7 meV per GPa.", "The least direct gap changes by −4 meV when squeezed and by +2 meV when stretched, so its dE/d ln V is 0.15 eV and its dE/dP is −0.9 meV per GPa.", "A slope of under 1 eV in the volume is within the method's error, so even its sign is unsure."]}, "run_times": {"this_property": ["r²SCAN relaxation in a fixed cell, 5 runs (12 atoms, 144 k-points): from 9 s (3 steps) to 16 s (4 steps) on 16 vCPUs (AMD EPYC), summing to 56 s.", "r²SCAN single point with band energies, 3 runs (12 atoms, 5×5×5 k-mesh, bands at 31 k-points): 31 to 33 s each on 4 vCPUs (AMD EPYC), summing to 96 s.", "Together these used 21 vCPU-minutes."]}}